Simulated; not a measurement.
{"formula": "Ta2Fe7", "space_group": "Fmmm", "property": "orbital make-up of the electronic states", "method": {"name": "r²SCAN, with Löwdin's projections of the states", "program": "our DFT code", "known_error": "In our tests on 61 crystals, our DFT code and VASP agreed within 0.05 eV on a centre and 1 point on a share nine times in ten, but another choice of orbitals often changes a share by 10 to 60% of itself, and typically moves a centre by 0.1 eV, or by 0.3 for an early metal's d and 0.7 for a metal's p."}, "notes": ["Our DFT code projects the states on free atoms' orbitals, made orthogonal by Löwdin's method, and our own script averages over energy, so counts and shares are approximate.", "A shell's centre is the mean energy of the middle 80% of its filled states, over all its element's atoms, and its marks are the means around their 10% and 90% points. Its count includes its share of the bonds, so a formally empty shell has one too.", "Energies are from the Fermi level, and states are counted down to −12 eV, or −17 for Ta 5d. A shell may have gaps between its marks, so its centre is a mean and needn't be a level. Weight in a distant band can pull a mark far out, and the centre too.", "Densities of states are of both spins, and are converged to about 5%, except beside narrow peaks and in dips. Those at the Fermi level are averaged over about 0.1 eV, so beside a steep edge they take in its tail.", "The rest of the states lies in shells that aren't named, such as most elements' outer s, or in no orbital, as between the atoms. Most metals' empty p shells aren't projected on, so their neighbours' counts and shares take in part of that weight.", "These states are calculated without spin–orbit coupling, which would split Ta 5d.", "The remaining notes are on the crystal's structure and ground state.", "r²SCAN puts the magnetic metals Cr, Fe and Co too low in energy beside many of their compounds, so one that has been made can seem unstable, most of all where that element is among its competing phases.", "r²SCAN can give a metal moments that are too large, or that the real one lacks, and can choose the wrong order."], "values": {"filled_shells": {"Ta 5d": {"electrons_per_atom": 4.1, "centre_eV": -2.75, "lower_mark_eV": -5.0, "upper_mark_eV": -0.8}, "Fe 3d": {"electrons_per_atom": 6.7, "centre_eV": -2.68, "lower_mark_eV": -4.6, "upper_mark_eV": -0.9}}, "states_at_the_fermi_level_per_eV_per_atom": 0.49, "mean_states_per_eV_per_atom_in_ranges_from_the_fermi_level": {"−1.5 to 0 eV": 0.99, "−0.3 to 0 eV": 0.54, "0 to 0.3 eV": 0.67, "0 to 1.5 eV": 0.87}, "shares_at_the_fermi_level_percent": {"Fe 3d": 64, "Ta 5d": 22, "the rest": 14}, "states_at_the_fermi_level_per_eV_per_atom_of_its_element": {"Ta 5d": 0.49, "Fe 3d": 0.41}}, "structure": {"cell": {"a": 4.66, "b": 8.252, "c": 12.07}, "sites": [["Ta", "8i", 0, 0, 0.3714], ["Fe", "4a", 0, 0, 0], ["Fe", "8e", 0.25, 0.25, 0], ["Fe", "16m", 0, 0.1627, 0.1747]], "relaxed_in": "r²SCAN", "starting_structure": "a calculated one, made by putting other elements into a structure from the Materials Project or the Crystallography Open Database and relaxing it with the learned potential PET-OMat"}, "ground_state": {"method": "r²SCAN", "program": "our DFT code", "energy_above_hull_meV_per_atom": 23, "magnetic_order": "ferrimagnetic"}, "notes_on_the_results": {"notes": ["Within 1.5 eV of the Fermi level the density of states, per eV and atom and averaged over about 0.1 eV, is highest (1.62) at the lower end of that range. Within 1.5 eV of the Fermi level it is lowest (0.48) at −0.05 eV.", "The remaining notes are on the crystal's structure and ground state.", "The crystal's relaxation began in space group C2/m with 9 atoms in the primitive cell, and ended within 0.03 Å of the higher symmetry of space group Fmmm."]}, "run_times": {"this_property": ["Our DFT code, r²SCAN single point with density of states (9 atoms, 486 k-points, 3,179-point k-mesh for the density of states, spin-polarised): 1.8 min on 16 vCPUs (AMD EPYC)."]}}